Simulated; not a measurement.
{"formula": "Y6WO12", "space_group": "R-3", "property": "barrier to an ion's migration", "of": {"ion": "O", "charge": -2, "mechanism": "vacancy", "path": "the easiest that leads in all three directions"}, "method": {"name": "r²SCAN in a supercell, on paths from nudged elastic bands in the learned potential PET-MAD", "program": "The DFT code, with UPET 0.3.1 and ASE 3.30 for the paths", "known_error": "For doubly charged ions in crystals without moments we have compared only four barriers with measurements, which plain r²SCAN missed by 0.1 to 0.3 eV, three of them too low."}, "notes": ["The barrier is the least energy, above the lowest form of one isolated vacancy, at which the hops that were found join into one network in three directions. The energy to make the vacancy, its binding to other defects, and zero-point motion are left out.", "The supercell has 57 atoms and repeats every 9.3 Å, with the crystal's lattice held. The vacancy is made by removing O²⁻, against a uniform background charge, so no polaron goes with it.", "The potential's own values come from structures that the learned potential PET-MAD relaxed and DFT didn't. The potential was trained on r²SCAN, and has no notion of charge.", "An element's sites are numbered in the order in which the structure lists them.", "Fixed settings of the search for hops, unless a run says otherwise: BFGS relaxes the defect's forms to 0.015 eV/Å or for 150 steps, whichever comes first. A band starts with 5 to 9 images between its ends, and has springs of 1 eV/Å² and the improved tangent. FIRE moves it to 0.3 eV/Å or for 25 steps, and then, with its top image climbing and looser limits for the others, to 0.04 eV/Å or for 80 steps. A band that passes a resting place is split there. A top image that hasn't settled is then moved on its own, by BFGS. A hop is given up if its ends relax to other places, if over 0.12 eV/Å is left on its top image, or if an atom jumps over 2.2 Å between images. In a larger cell BFGS relaxes each form and saddle to 0.01 eV/Å or for 110 steps, with a saddle kept from moving along its band. Any band still running 120 minutes into the search is stopped, and so is any relaxation at 180 minutes.", "Fixed settings of DFT's correction of a hop: it takes up to 10 quasi-Newton steps, which start from the potential's force constants and move no atom over 0.2 Å. They end once the next is predicted to change the energy by under 0.02 eV, or 0.06 after the last that is allowed, and that change is added. A saddle whose first forces reach 0.15 eV/Å (rms) is also tested by a step off it, if any step is left.", "The values leave out spin–orbit coupling.", "The remaining notes are on the crystal's structure and ground state.", "In a wide-gap oxide of Ti, V, Nb, Ta, Mo or W, the gap in r²SCAN is typically 0 to 15% below the measured edge of absorption, by our tests."], "caution": "Some of these results are doubtful; see the notes after them.", "structure": {"cell": {"a": 9.762, "c": 9.324}, "sites": [["Y", "18f", 0.0419, 0.2545, 0.6439], ["W", "3a", 0, 0, 0], ["O", "18f", 0.0318, 0.2234, 0.4002], ["O", "18f", 0.0374, 0.1824, 0.8878]], "relaxed_in": "r²SCAN", "starting_structure": "a measured one from the Crystallography Open Database"}, "values": {"barrier_in_all_three_directions_eV": 1.08, "hops_calculated_in_DFT": [{"between": "O1 and O1", "length_Å": 2.76, "saddle_above_the_lowest_form_eV": 0.97}, {"between": "O1 and O1", "length_Å": 2.73, "saddle_above_the_lowest_form_eV": 1.08}, {"between": "O2 and O2", "length_Å": 2.94, "saddle_above_the_lowest_form_eV": 1.17}], "energy_above_the_lowest_form_eV": {"O1": 0.0, "O2": 0.06}, "neighbours_of_the_moving_ion": {"at_the_limiting_saddle": "2 Y at 2.06 Å and 4 O at 2.88 to 2.99 Å", "nearest_other_atom_there": "Y at 3.16 Å", "nearest_Y_there_had_they_not_moved": "1.78 Å", "nearest_Y_when_it_is_on_its_lattice_site": "4 at 2.18 to 2.29 Å"}, "by_the_learned_potential_alone": {"barrier_in_all_three_directions_without_size_correction_eV": 1.1, "energies_along_the_limiting_hop_without_size_correction_eV": [0.0, 0.27, 0.82, 1.1, 0.88, 0.31, 0.01], "limiting_hop_bows_by_Å": 0.0}}, "ground_state": {"method": "r²SCAN", "program": "dft", "energy_above_hull_meV_per_atom": 0, "magnetic_order": "none"}, "notes_on_the_results": {"notes": ["As the potential relaxes it in this supercell, without DFT, the vacancy is lowest at O1. It is 0.10 eV higher at O2.", "The barrier isn't corrected for the strain between the defect and its periodic copies, which is often worth 0.1 eV. The potential's correction, from a cell of 171 atoms (13.5 Å), wasn't applied, since its energies, on structures that it relaxed and DFT didn't, shift there against each other by up to 0.19 eV, which for an anion's vacancy may come from a change of its charge in the potential, and not from strain. By a sum over point charges, the charge's interaction with its copies makes the barrier too high by about 0.6 eV divided by the static permittivity, which wasn't calculated.", "On the potential's vacancy and saddle, r²SCAN found forces of 0.30 eV/Å (rms). Relaxing them in r²SCAN moved atoms by up to 0.04 Å. That took 2 steps for the vacancy and 1 step for the saddle.", "The easiest path, which crosses the crystal along c, takes 1.05 eV, by a calculation that rests partly on structures which only the potential relaxed.", "In the supercell the potential has 1.04 eV for the saddle that limits its own easiest path, and on the same structures, with no atom moved, a second potential, PET-OMat, has 1.00 eV.", "The search follows a limited number of forms and hops, and can miss a lower path. Of 14 candidate hops, 8 were followed to a saddle."]}, "run_times": {"this_property": ["The learned potential PET-MAD, relaxations and nudged elastic bands for a vacancy's hops (56 atoms, at least 8 paths, minima and saddles relaxed again with 170 atoms): 13 min on 16 vCPUs (Intel Xeon).", "The learned potential PET-MAD, finite-difference Hessian to precondition DFT's steps, 5 runs (56 atoms): 37 to 46 s each on 4 vCPUs (AMD EPYC), summing to 3.6 min.", "r²SCAN single point, 18 runs (56 atoms, 1 k-point, charged cell): 11 to 15 s each on 4 vCPUs (AMD EPYC), summing to 4.0 min.", "Together these used 3.9 vCPU-hours."]}}